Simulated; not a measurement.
{"formula": "Ba4AgAuO6", "space_group": "Cmcm", "property": "relaxed structure and formation energy", "method": {"name": "r²SCAN", "program": "dft", "known_error": "On oxides and halides in our tests, it missed measured formation enthalpies by 0.07 eV per atom and volumes by 1% on average. Its competing phases and elements may have used any of our builds. Put on one zero, their energies agreed within 0.13 meV per atom in nine of ten, but about one magnetic run in fifty ended in another state."}, "notes": ["A learned potential took the relaxation's first steps, and DFT finished it. No distortion of lower symmetry was looked for, except any that an order of spins or orbitals brings, so the crystal may be unstable against one.", "The values with spin–orbit coupling rest on a further run, with no atom moved. All the others leave it out.", "The hull is built from a list of measured and predicted phases of these elements, in the same method. Most of those were relaxed by a learned potential and then loosely by DFT, which in a few left the potential's cell as it was.", "In our tests the cohesive energies of 22 transition metals missed by 0.4 eV per atom on average, and a compound carries its elements' errors in proportion.", "A label such as Ba1 counts that element's sites, in the structure's order.", "The formation energy is relative to fcc Ag, bcc Ba, fcc Au and O₂ molecules.", "Our list of phases has no other structure of this formula, so none was compared.", "r²SCAN puts Cu's and Ag's filled d levels too high, so such a compound's gap is typically 0.8 to 1.5 eV too narrow, and can close."], "structure": {"cell": {"a": 13.258, "b": 5.807, "c": 11.431}, "sites": [["Ag", "4c", 0, 0.4052, 0.25], ["Ba", "8e", 0.3536, 0, 0], ["Ba", "8g", 0.1457, 0.9338, 0.25], ["Au", "4a", 0, 0, 0], ["O", "8e", 0.1538, 0, 0], ["O", "8f", 0, 0.27, 0.6089], ["O", "8g", 0.1598, 0.4022, 0.25]], "relaxed_in": "r²SCAN", "before_relaxation": {"source": "a measured one from the Crystallography Open Database", "space_group": "Cmcm", "cell": {"a": 13.275, "b": 5.782, "c": 11.396}, "sites": [["Ag", "4c", 0, 0.4033, 0.25], ["Ba", "8e", 0.3533, 0, 0], ["Ba", "8g", 0.1455, 0.9312, 0.25], ["Au", "4a", 0, 0, 0], ["O", "8e", 0.155, 0, 0], ["O", "8f", 0, 0.269, 0.609], ["O", "8g", 0.162, 0.398, 0.25]]}}, "values": {"formation_energy_eV_per_atom": -2.092, "energy_above_hull_meV_per_atom": 0, "cohesive_energy_eV_per_atom": 4.72, "band_gap_eV": 2.22, "gap_is_direct": false, "least_direct_gap_eV": 2.33, "density_g_per_cm3": 7.17, "volume_Å3_per_atom": 18.34, "magnetic_order": "none", "formation_energy_with_spin_orbit_eV_per_atom": -2.101, "band_gap_with_spin_orbit_eV": 2.23, "least_direct_gap_with_spin_orbit_eV": 2.34, "dimensions_of_bonding": 3, "is_polar": false, "nearest_neighbours_Å": {"Au–O": 2.0, "Ag–O": 2.12, "Ba–O": 2.58}, "neighbours": {"Ag": "4 O (2 at 2.12 and 2 at 2.48 Å, the nearest two 179° apart) [AgO₄, with angles of 81, 90 and 179°]", "Ba1 and Ba2": "7 O at 2.58 to 3.09 Å", "Au": "4 O (2 at 2.00 and 2 at 2.04 Å) [AuO₄ square]", "O1": "1 Au at 2.04 Å and 5 Ba (1 at 2.65, 2 at 2.89 and 2 at 2.91 Å)", "O2": "1 Au at 2.00 Å, 1 Ag at 2.48 Å and 4 Ba (2 at 2.67 and 2 at 2.78 Å)", "O3": "1 Ag at 2.12 Å and 5 Ba at 2.58 to 3.09 Å"}, "shortest_distances_of_other_pairs_Å": {"Ag–Ba": 3.35, "Ba–Au": 3.47, "Ag–Au": 3.7, "Ba–Ba": 3.81}, "lowest_mixture_of_other_formulas": [{"formula": "Ba5Au2O8", "space_group": "I4/mmm", "share_of_atoms": 0.469, "formation_energy_eV_per_atom": -2.121, "structure_is_by_analogy": true}, {"formula": "Ba2AgO3", "space_group": "Immm", "share_of_atoms": 0.25, "formation_energy_eV_per_atom": -2.044, "structure_is_by_analogy": true}, {"formula": "Ba9Au2O12", "space_group": "Pnma", "share_of_atoms": 0.24, "formation_energy_eV_per_atom": -2.369, "structure_is_from": "the Materials Project"}, {"formula": "Ag", "share_of_atoms": 0.042}], "energy_above_that_mixture_meV_per_atom": -19}, "measured": ["Measured at an unlisted temperature: a = 13.275 Å, b = 5.782 Å and c = 11.396 Å (Weinreich and Müller-Buschbaum, Zeitschrift für anorganische und allgemeine Chemie, 1992; COD 2002591). The relaxed volume is 0.6% larger. In the measured cell, the relaxed fractional coordinates put every atom within 0.04 Å of its measured place.", "Measured: volume 18.22 Å³/atom (diffraction)."], "notes_on_the_results": {"notes": ["Through its 4 O, Ag shares faces with 2 Ba, edges with 4 Ba, and corners with 4 Ba and 2 Au. Through its 7 O, Ba1 shares faces with 2 Ba, edges with 2 Ag, 7 Ba and 2 Au, and corners with 6 Ba and 1 Au. Through its 7 O, Ba2 shares faces with 1 Ag and 2 Ba, edges with 7 Ba and 2 Au, and corners with 2 Ag and 6 Ba. Through its 4 O, Au shares edges with 8 Ba, and corners with 2 Ag and 2 Ba.", "The relaxed crystal is itself among the listed phases, one from the Materials Project, and the Materials Project or the COD lists a sample in its space group.", "No moments survive from a start with parallel spins.", "The band gap is indirect, from a point near k = (0, 0.24, 0) to a point near k = (1, 0, 0.39). The least direct gap lies at a point near k = (0, 0.24, 0). Here k is in the reciprocal axes of the conventional cell."]}, "run_times": {"relaxation_and_ground_state": ["r²SCAN single point, 3 runs (24 atoms): from 8 s (16 k-points) to 47 s (120 k-points) on 4 vCPUs, summing to 89 s.", "r²SCAN relaxation (24 atoms, 24 k-points, 5 steps): 21 s on 4 vCPUs (AMD EPYC 9R45).", "r²SCAN single point with band energies, 3 runs (24 atoms, 24 k-points): from 30 s (bands at 17 k-points) to 48 s (bands at 51 k-points) on 4 vCPUs (Intel Xeon), summing to 2.0 min.", "r²SCAN+SOC single point with band energies (24 atoms, 16 k-points, bands at 14 k-points): 41 s on 4 vCPUs (AMD EPYC 9R45).", "Together these used 18 vCPU-minutes."]}}